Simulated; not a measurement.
{"formula": "Na2MgCl4", "space_group": "Pbam", "property": "dielectric response", "method": {"name": "r²SCAN perturbation theory, at 0 K", "program": "dft", "known_error": "In our tests against measurements, in r²SCAN, electronic permittivities of main-group and closed-shell compounds were typically 4% too high (65 crystals), and static ones under 20 were 4% off (85, mostly measured at room temperature)."}, "notes": ["The indices and the reflectance, at normal incidence, hold well below the gap and above the vibrations, and the polarisability is by Clausius and Mossotti's relation. A single permittivity is a mean over directions, and the single index and the reflectance follow from the mean electronic permittivity. The principal indices are listed lowest first, and the birefringence is their spread.", "Tensors have x along a and y in the plane of a and b, and a Born tensor is that of the atom at its site's listed position, with a row for each direction of the field. An element's sites are numbered in the structure's order.", "The listed frequencies are harmonic, at Γ and transverse, with each degenerate set given once. Stability away from Γ wasn't calculated.", "The remaining notes are on the crystal's structure and ground state.", "The gap of a halide in r²SCAN is typically 25 to 35% too narrow, by our tests."], "caution": "The crystal's structure or ground state is in some doubt; see the notes after the results.", "structure": {"cell": {"a": 6.88, "b": 11.881, "c": 3.799}, "sites": [["Na", "4g", 0.0838, 0.3193, 0], ["Mg", "2b", 0, 0, 0.5], ["Cl", "4g", 0.2373, 0.0443, 0], ["Cl", "4h", 0.1218, 0.8046, 0.5]], "relaxed_in": "r²SCAN", "starting_structure": "a calculated one from the Materials Project"}, "values": {"static_permittivity": 6.9, "electronic_permittivity": 2.57, "ionic_permittivity": 4.33, "refractive_index": 1.6, "principal_refractive_indices": [1.591, 1.606, 1.608], "birefringence": 0.017, "reflectance_below_the_gap": 0.054, "electronic_polarisability_Å3_per_formula_unit": 12.7, "static_permittivity_tensor": [[5.99, 0, 0], [0, 8.33, 0], [0, 0, 6.38]], "electronic_permittivity_tensor": [[2.53, 0, 0], [0, 2.58, 0], [0, 0, 2.59]], "born_charges_e": [{"site": "Na", "mean": 1.13, "tensor": [[1.21, 0.06, 0], [0.09, 1.14, 0], [0, 0, 1.05]]}, {"site": "Mg", "mean": 2.08, "tensor": [[1.83, -0.1, 0], [-0.04, 2.06, 0], [0, 0, 2.34]]}, {"site": "Cl1", "mean": -1.11, "tensor": [[-1.16, -0.1, 0], [-0.13, -0.95, 0], [0, 0, -1.21]]}, {"site": "Cl2", "mean": -1.06, "tensor": [[-0.96, 0.09, 0], [0.08, -1.22, 0], [0, 0, -1.01]]}], "infrared_active_frequencies_cm-1": [64, 85, 103, 105, 117, 130, 163, 183, 189, 190, 193, 208, 212, 267, 273, 319, 341], "permittivity_that_each_adds": [0.61, 0.21, 0.0, 0.01, 0.81, 0.17, 0.15, 0.32, 0.02, 0.8, 0.19, 0.46, 0.01, 0.2, 0.26, 0.12, 0.0], "other_optical_frequencies_cm-1": [58, 71, 74, 98, 116, 121, 125, 132, 135, 141, 142, 143, 148, 174, 185, 190, 195, 198, 207, 213, 238, 243], "highest_polar_longitudinal_frequency_cm-1": 358}, "measured": ["Measured: refractive index 1.6 (at 589 nm, greatest principal value).", "Measured: refractive index 1.579 (at 589 nm, least principal value)."], "ground_state": {"method": "r²SCAN", "program": "dft", "energy_above_hull_meV_per_atom": 8, "magnetic_order": "none"}, "notes_on_the_results": {"notes": ["Of the 4.33 that the ions add to the mean permittivity, 0.81 comes from the vibration at 117 cm⁻¹ (kinetic energy 57% Na and 36% Cl), 0.80 from that at 190 cm⁻¹ (46% Cl and 44% Na) and 0.61 from that at 64 cm⁻¹ (67% Cl, 19% Na and 14% Mg). The polar vibrations' mean frequency, weighted by what each adds and taken over inverse squares, is 118 cm⁻¹.", "The lowest optical vibration's kinetic energy is 74% Cl and 26% Na, and the highest one's 75% Mg and 24% Cl.", "The structure's symmetry forbids piezoelectricity.", "The remaining notes are on the crystal's structure and ground state.", "Learned potentials relaxed some other structures of this formula and put them higher, and DFT didn't calculate them, so one may still be lower."]}, "run_times": {"this_property": ["r²SCAN DFPT Γ-point phonons, permittivity and Born charges with their ground state (14 atoms, 30 k-points, further k-points of its own for the field's response): 1.9 min on 4 vCPUs (Intel Xeon Platinum 8488C)."]}}